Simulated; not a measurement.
{"formula": "SrPd2F6", "space_group": "C2/m", "property": "magnetic ground state among collinear orders", "method": {"name": "r²SCAN+rVV10", "program": "dft", "known_error": "On insulators without a U in our tests, it told rightly whether a magnet has a net moment or is an antiferromagnet in 124 of 135, missed measured ordered moments by 0.4 μB on average, and gave an order to 9 of 22 that really have none. Its competing phases and elements may have used any of our builds. Put on one zero, their energies agreed within 0.13 meV per atom in nine of ten, but about one magnetic run in fifty ended in another state."}, "caution": "Some of these results are doubtful; see the notes after them.", "values": {"magnetic_order": "none", "kind_of_order_is_decided_in_this_method": true, "net_moment_μB_per_formula_unit": 0.0}, "structure": {"cell": {"a": 12.761, "b": 4.03, "c": 5.48, "beta": 94.3}, "sites": [["Sr", "2a", 0, 0, 0], ["Pd", "4i", 0.2814, 0, 0.738], ["F", "4i", 0.1292, 0, 0.7015], ["F", "4i", 0.2056, 0, 0.216], ["F", "4i", 0.4358, 0, 0.781]], "relaxed_in": "r²SCAN+rVV10", "starting_structure": "a calculated one from the Alexandria database"}, "ground_state": {"method": "r²SCAN+rVV10", "program": "dft", "energy_above_hull_meV_per_atom": 137}, "notes_on_the_results": {"notes": ["No moments survive from a start with parallel spins.", "In our tests on compounds of Rh, Ir, Pd, Pt or Au with oxygen or a halogen, so narrow a gap in r²SCAN+rVV10 was typically 45 to 65% narrower than HSE06's, which may itself be too wide."]}}